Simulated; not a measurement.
{"formula": "Sc2TaFe", "space_group": "Imm2", "property": "magnetic moments under pressure", "method": {"name": "r²SCAN, from cells of slightly less and more volume with the shape and atoms relaxed, at 0 K", "program": "dft", "known_error": "In our tests of r²SCAN on three strongly magnetic metals, the net moment's fall with pressure was within 12% of the measured one in two of them, but three times too small in YFe₂, and in 29 crystals whose d ln m/d ln V was 1 or more, another meta-GGA found no magnetic order in half, and typically differed by a factor of two in the rest."}, "notes": ["The values leave out spin–orbit coupling.", "The remaining notes are on the crystal's structure and ground state.", "r²SCAN puts the magnetic metals Cr, Fe and Co too low in energy beside many of their compounds, so one that has been made can seem unstable, most of all where that element is among its competing phases.", "r²SCAN can give a metal moments that are too large, or that the real one lacks, and can choose the wrong order."], "values": {"log_moment_slope_with_log_volume": 3.86, "hydrostatic_bulk_modulus_GPa": 91.4}, "structure": {"cell": {"a": 3.236, "b": 4.772, "c": 9.551}, "sites": [["Sc", "2a", 0, 0, 0], ["Sc", "2b", 0, 0.5, 0.2116], ["Ta", "2a", 0, 0, 0.4181], ["Fe", "2b", 0, 0.5, 0.7284]], "relaxed_in": "r²SCAN", "starting_structure": "a calculated one from the Alexandria database"}, "ground_state": {"method": "r²SCAN", "program": "dft", "energy_above_hull_meV_per_atom": 156, "magnetic_order": "antiferromagnetic"}, "notes_on_the_results": {"notes": ["With 2% less and more volume (steps of 0.02 in ln V), and the shape and atoms relaxed, in the same magnetic order, the pressure changes by +1.92 and −1.74 GPa, which is a bulk modulus of 91.4 GPa. Each 1% of volume changes a by 0.34%, b by 0.30% and c by 0.35%.", "The integral of the spin density's size, which is 0.61 μB per atom, changes by −7.61% when squeezed and by +7.83% when stretched, so d ln m/d ln V is 3.86."]}, "run_times": {"this_property": ["r²SCAN relaxation in a fixed cell, 8 runs (8 atoms, 576 k-points, spin-polarised): from 29 s (1 step) to 81 s (3 steps) on 16 vCPUs (Intel Xeon), summing to 7.0 min."]}}